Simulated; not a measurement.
{"formula": "Cr2GeC", "space_group": "P6_3/mmc", "property": "magnetic ordering temperature, exchange couplings and magnons", "method": {"name": "r²SCAN linear response, with a classical Monte Carlo", "program": "The DFT code and UppASD 6.0.2"}, "notes": ["The spins are turned slightly, with all the electrons free to relax, and the energy is mapped on E = −Σ J e·e over pairs of unit vectors, so a positive J favours parallel spins.", "The model leaves out anisotropy, which can hold a collinear order against a small gain.", "The Curie–Weiss temperature is much rougher than an ordering temperature, and can have the wrong sign where couplings compete.", "A coupling's neighbours are the number of such pairs that an atom of its first site has, on average.", "The remaining notes are on the crystal's structure and ground state.", "r²SCAN can give a metal moments that are too large, or that the real one lacks, and can choose the wrong order."], "caution": "Some of these results are doubtful; see the notes after them.", "values": {"neel_temperature_K": null, "mean_field_temperature_K": null, "curie_weiss_temperature_K": 1160, "model_keeps_the_order": false, "magnon_bandwidth_meV": null, "mean_spins_with_what_they_induce_μB": {"Cr": 2.12}, "chief_couplings": [{"pair": "Cr–Cr", "distance_Å": 2.69, "neighbours": 3, "spins": "opposed", "J_meV": 7.7}, {"pair": "Cr–Cr", "distance_Å": 3.02, "neighbours": 6, "spins": "parallel", "J_meV": 33.1}, {"pair": "Cr–Cr", "distance_Å": 3.97, "neighbours": 1, "spins": "parallel", "J_meV": 83.2}, {"pair": "Cr–Cr", "distance_Å": 4.05, "neighbours": 3, "spins": "opposed", "J_meV": 21.2}, {"pair": "Cr–Cr", "distance_Å": 4.99, "neighbours": 6, "spins": "parallel", "J_meV": -9.7}, {"pair": "Cr–Cr", "distance_Å": 5.05, "neighbours": 6, "spins": "opposed", "J_meV": -7.9}]}, "structure": {"cell": {"a": 3.024, "c": 12.037}, "sites": [["Cr", "4f", "1/3", "2/3", 0.5851], ["Ge", "2c", "1/3", "2/3", 0.25], ["C", "2a", 0, 0, 0]], "relaxed_in": "r²SCAN", "starting_structure": "a calculated one from the Materials Project"}, "measured": ["Measurements find no magnetic order, down to 2 K, by SQUID magnetometry, on a polycrystal (Liu et al., Physical Review B, 2014)."], "ground_state": {"method": "r²SCAN", "program": "dft", "energy_above_hull_meV_per_atom": 0, "magnetic_order": "antiferromagnetic"}, "notes_on_the_results": {"notes": ["With all its spins parallel, the crystal lies 52 meV per spin above this order in r²SCAN, which is far more than in the model. So its spins don't follow the model, and none of these values can be relied on.", "In this calculation it is a metal.", "All of one atom's couplings add up to: Cr +140 meV. In such a sum each counts as positive where it favours this order. The model fades them out between 12 and 24 Å, and each sum is of the faded ones, though the chief couplings are given whole. Couplings that aren't listed change these sums markedly. In the model, parallel spins lie 80 meV per spin below this order, with the structure held.", "Cooled in UppASD, the model ends in another collinear order, 80 meV per spin below this order. That gain is 53.3% of the cooled state's energy. In that state the Cr–Cr pairs at 4.05 Å that are opposed in this order have a mean cosine of +1.00, and the Cr–Cr pairs at 5.05 Å that are opposed in this order have a mean cosine of +1.00.", "In a classical Monte Carlo (UppASD) the cooled state orders at 842 K, against 1160 K in mean field. Since that state isn't the collinear order that was calculated, neither of its temperatures is given as a value. Couplings from small turns may not hold so far from the calculated order, so they suggest only that turning some spins would lower it. In one direction its order has next to no stiffness, since its layers or chains are hardly coupled or since couplings cancel, and a lone layer or chain of such spins never quite orders. So the Monte Carlo's figure is only an estimate: the temperature at which the order spreads across the finite sample that was simulated, or across one of its layers. Whether and where the real crystal orders would depend on its anisotropy and on quantum fluctuations, which are left out.", "The response is on a k-mesh of 1,024 points, with a smearing of 0.1 eV.", "A metal's distant couplings converge slowly. In our test on 142 metals of up to 16 atoms, by the force theorem, a k-mesh 1.5 times as fine, with the couplings faded out by 36 Å, changed the mean-field temperature by a median 1%. It changed those stiffnesses and magnon speeds that we would give as values by a median 3%, and one in ten by over 14%, and it reversed the order's stability against small turns in 9 of the metals."]}, "run_times": {"this_property": ["r²SCAN single point (8 atoms, 243 k-points, spin-polarised, light settings): 9 s on 4 vCPUs (AMD EPYC).", "r²SCAN single point with exchange couplings (8 atoms, 1,024 k-points, spin-polarised): 12 min on 16 vCPUs (Intel Xeon).", "UppASD, classical Heisenberg Monte Carlo temperature scan with the model's ground state (4 spins and 4,770 couplings per cell, supercells of some thousands of spins): 22 min on 4 vCPUs (AMD EPYC).", "Together these used 4.6 vCPU-hours."]}}